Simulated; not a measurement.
{"formula": "Mg2HfIn4", "space_group": "Cmmm", "property": "optical response and colour of a metal", "method": {"name": "r²SCAN", "program": "dft", "known_error": "In our tests on 21 metals, its reflectance near 633 nm missed the measured one by 4 percentage points in the median, but by 19 to 28 in copper, TiN and AuAl₂, and in an earlier test by 38 in VN."}, "notes": ["The spectrum is that of independent particles, without local fields or spin–orbit coupling. The free electrons' damping isn't calculated, but taken as 0.1 eV. The transitions between bands are smeared by 0.1 eV, and their lifetimes, which would smooth peaks and dips, are left out.", "A reflectance is a flat surface's at normal incidence, and the colour is that of its mirror reflection in daylight. They and ε are means over polarisations. The film is free-standing and has that mean ε, and the sunlight is AM1.5G. The sphere is far smaller than the wavelength, and a value for a range is a mean over photon energy.", "The lowest plasmon is taken as the first energy at which ε₁ rises through zero with an ε₂ under 2, or under 5 if that zero is sharp. The strongest peak of energy loss can lie far higher. Over 8 eV ε₁ often grazes zero, so the plasmon can be many eV wide, and another zero could have counted. Its energy hasn't been tested against measurement."], "structure": {"cell": {"a": 8.341, "b": 8.963, "c": 4.495}, "sites": [["Mg", "4g", 0.2091, 0, 0], ["Hf", "2c", 0.5, 0, 0.5], ["In", "4f", 0.25, 0.25, 0.5], ["In", "4i", 0, 0.2755, 0]], "relaxed_in": "r²SCAN", "starting_structure": "a calculated one from the Alexandria database"}, "values": {"unscreened_plasma_energy_of_free_electrons_eV": 4.1, "least_unscreened_plasma_energy_over_polarisations_eV": 3.54, "polarisation_of_plasmon_and_onset": "along c", "lowest_plasmon_eV": 12.07, "interband_onset_eV": null, "reflectance_percent": {"450 nm": 59, "550 nm": 58, "633 nm": 61, "650 nm": 62}, "permittivity_at_633_nm": {"ε1": -6.6, "ε2": 21}, "interband_ε2": {"0.5 eV": 57, "0.75 eV": 54, "1 eV": 54, "1.25 eV": 38, "1.5 eV": 30, "2 eV": 20, "3 eV": 16, "5 eV": 5.7}, "plasmonic_quality_−ε1/ε2_at_633_nm": 0.32, "colour_CIELAB": {"L*": 81, "a*": 2, "b*": 0, "C*": 2}, "sunlight_absorbed_by_an_opaque_piece_percent": 36, "daylight_through_a_10_nm_film_percent": 21, "width_of_hyperbolic_range_eV": 0.0, "absorption_of_a_small_sphere_in_water_um2_per_um3": {"400 to 700 nm": 14, "700 to 1350 nm": 4.2}, "mean_interband_ε2_from_800_to_2500_nm": 46}, "ground_state": {"method": "r²SCAN", "program": "dft", "energy_above_hull_meV_per_atom": 53, "magnetic_order": "none"}, "notes_on_the_results": {"notes": ["The free electrons' plasma energy is 4.10 eV (3.5 along a, 4.1 along b and 4.6 along c). The plasmon is given for light polarised along c, where the crystal conducts best. That polarisation's ε₁ first rises through zero at 2.00 eV, but with an ε₂ of 20 that is too damped to count as a plasmon. The lowest zero that is sharp, or has little loss, is the plasmon at 12.07 eV.", "For light polarised along c, the ε₂ of the transitions between bands is already over 1 at 0.3 eV, the lowest energy that is looked at, so no onset is given. A clear window, in which it stays under 1 just above the plasmon, is looked for only where the plasmon lies under 5 eV.", "At 633 nm, by axis, ε is −13 + 24i along a, −6.2 + 19i along b and −0.64 + 20i along c. Depending on the polarisation, it reflects 68% along a, 60% along b and 54% along c, a contrast of 14 points.", "The absorption of a small sphere of it in water has no strong, clear peak between 0.5 and 5 eV, but rises to 81 μm² per μm³ by 5 eV. The sphere's plasmon needs ε₁ near −3.5 and a small ε₂.", "From 2.00 eV to 2.59 eV, ε₁ is negative for one polarisation and positive for another, and that is the widest of several such stretches. But to count as hyperbolic it has to be larger in size than ε₂ in both, and no such range is 0.05 eV wide. Within that stretch it comes nearest at 2.16 eV, where ε is −8.5 + 22i along a, −4.7 + 18i along b and 2.0 + 22i along c."]}, "run_times": {"this_property": ["r²SCAN single point with independent-particle optics (7 atoms, 360 k-points, 180-point k-mesh for the optics, 103 bands, k·p interpolation between the k-points): 1.9 min on 4 vCPUs (Intel Xeon)."]}}